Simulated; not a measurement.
{"formula": "Na2Ca3PuO6", "space_group": "C2/m", "property": "relaxed structure and formation energy", "method": {"name": "r²SCAN", "program": "dft", "known_error": "On compounds of Pa to Cm in our tests, with or without rVV10, it missed over 50 measured formation enthalpies by 0.07 to 0.08 eV per atom and 147 volumes by 2.2% on average."}, "notes": ["A learned potential took the relaxation's first steps, and DFT finished it. No distortion of lower symmetry was looked for, except any that an order of spins or orbitals brings, so the crystal may be unstable against one.", "The values with spin–orbit coupling rest on a further run, with no atom moved and the spins started along c. All the others leave it out. With Pa to Cm we haven't tested the coupling's effect on the formation energy against measurement, and it can differ much between functionals and between programs.", "The hull is built from a list of measured and predicted phases of these elements, in the same method. Most of those were relaxed by a learned potential and then loosely by DFT, which in a few left the potential's cell as it was.", "In our tests the cohesive energies of Th to Cm missed by up to 1 eV per atom.", "The density takes Pu's mass number as 244.", "A label such as Ca1 counts that element's sites, in the structure's order.", "The formation energy is relative to bcc Na, fcc Ca, distorted δ-Pu (not its usual form, antiferromagnetic in r²SCAN, unlike the real metal) and O₂ molecules.", "Our list of phases has no other structure of this formula, so none was compared.", "A partly filled 5f shell has several states in r²SCAN, and a calculation can end in one that is up to 0.1 eV per atom above the lowest, with another gap and another ranking of the magnetic orders.", "The moments on plutonium are the spins alone, without the orbital moment, which opposes the spin and is usually as large or larger. The real moments on plutonium, and their order, may be quite different, or they may vanish.", "Plutonium has no stable isotope, so this crystal is radioactive.", "Its gap is called direct or indirect in the zone of the magnetic cell, which is twice as large as the crystal's primitive cell and folds its bands. r²SCAN puts the filled 5f levels of plutonium too high and the empty ones too low, so the real gap may be much wider than r²SCAN's, as it was by 1.5 to 2 eV in our tests of three dioxides.", "r²SCAN can choose the wrong magnetic order, or give one to a crystal that really has none."], "caution": "Some of these results are doubtful; see the notes after them.", "values": {"formation_energy_eV_per_atom": -2.907, "energy_above_hull_meV_per_atom": 1, "cohesive_energy_eV_per_atom": 5.3, "band_gap_eV": 1.23, "gap_is_direct": false, "least_direct_gap_eV": 1.32, "density_g_per_cm3": 5.13, "volume_Å3_per_atom": 13.66, "magnetic_order": "antiferromagnetic", "kind_of_order_is_decided_in_this_method": false, "net_moment_μB_per_formula_unit": 0.0, "formation_energy_with_spin_orbit_eV_per_atom": -2.921, "band_gap_with_spin_orbit_eV": 1.22, "dimensions_of_bonding": 3, "is_polar": false, "nearest_neighbours_Å": {"Pu–O": 2.24, "Ca–O": 2.32, "Na–O": 2.46}, "neighbours": {"Na": "6 O (2 at 2.46, 2 at 2.47 and 2 at 2.48 Å) [NaO₆ octahedron, angles 84 to 94°]", "Ca1": "6 O (4 at 2.32 and 2 at 2.55 Å) [CaO₆ octahedron, angles 85 to 95°]", "Ca2": "6 O (2 at 2.32, 2 at 2.37 and 2 at 2.45 Å) [CaO₆ octahedron, angles 83 to 95°]", "Pu": "6 O (2 at 2.24 and 4 at 2.29 Å) [PuO₆ octahedron, angles 86 to 94°]", "O1": "1 Pu at 2.24 Å, 3 Ca (2 at 2.37 and 1 at 2.55 Å) and 2 Na at 2.46 Å", "O2": "1 Pu at 2.29 Å, 3 Ca (2 at 2.32 and 1 at 2.45 Å) and 2 Na at 2.47 and 2.48 Å"}, "shortest_distances_of_other_pairs_Å": {"Ca–Ca": 3.31, "Na–Ca": 3.35, "Na–Na": 3.36, "Na–Pu": 3.38, "Ca–Pu": 3.38}, "lowest_mixture_of_other_formulas": [{"formula": "CaO", "space_group": "Fm-3m", "share_of_atoms": 0.5, "formation_energy_eV_per_atom": -3.219, "structure_is_from": "the Materials Project"}, {"formula": "Na2PuO3", "space_group": "C2/c", "share_of_atoms": 0.5, "formation_energy_eV_per_atom": -2.598, "structure_is_by_analogy": true}], "energy_above_that_mixture_meV_per_atom": 1}, "structure": {"cell": {"a": 5.87, "b": 10.125, "c": 5.851, "beta": 109.44}, "sites": [["Na", "4g", 0, 0.1658, 0], ["Ca", "2c", 0, 0, 0.5], ["Ca", "4h", 0, 0.327, 0.5], ["Pu", "2b", 0, 0.5, 0], ["O", "4i", 0.28, 0, 0.2483], ["O", "8j", 0.2394, 0.346, 0.2553]], "relaxed_in": "r²SCAN", "before_relaxation": {"source": "a calculated one from the Alexandria database", "space_group": "C2/m", "cell": {"a": 5.939, "b": 10.24, "c": 5.874, "beta": 109.75}, "sites": [["Na", "4g", 0, 0.1661, 0], ["Ca", "2c", 0, 0, 0.5], ["Ca", "4h", 0, 0.3273, 0.5], ["Pu", "2b", 0, 0.5, 0], ["O", "4i", 0.2825, 0, 0.2443], ["O", "8j", 0.2382, 0.3468, 0.2554]]}}, "notes_on_the_results": {"notes": ["The lowest orders that were compared lie within 1 meV per magnetic atom of each other, so in this method the crystal would order only below about 10 K, if at all, unless other pairs of spins couple more strongly.", "Through its 6 O, Na shares edges with 3 Na, 6 Ca and 3 Pu, and corners with 6 Ca. Through its 6 O, each Ca shares edges with 4 Na, 6 Ca and 2 Pu, and corners with 4 Na and 2 Pu. Through its 6 O, Pu shares edges with 6 Na and 6 Ca, and corners with 6 Ca.", "The magnetic order is undecided, since the lowest states are too close to rank with confidence.", "The gap depends on the order: in r²SCAN and on the same k-points, another state, with a net moment of 4.0 μB per formula unit, has a gap that is 0.10 eV narrower."]}, "run_times": {"relaxation_and_ground_state": ["The learned potential PET-OMat, first guess at the structure, which DFT may not use (12 atoms): 8 s on 4 vCPUs (AMD EPYC).", "r²SCAN single point, 8 runs (spin-polarised): from 35 s (12 atoms, 36 k-points, light settings) to 92 s (24 atoms, 20 k-points, light settings) on 4 vCPUs (Intel Xeon), summing to 7.8 min.", "r²SCAN single point, 4 runs (spin-polarised): from 26 s (12 atoms, 288 k-points) to 3.4 min (24 atoms, 144 k-points) on 16 vCPUs, summing to 5.5 min.", "r²SCAN relaxation (12 atoms, 4×4×4 k-mesh, spin-polarised, 7 steps): 67 s on 16 vCPUs (Intel Xeon).", "r²SCAN single point with band energies, 3 runs (24 atoms, spin-polarised): from 48 s (18 k-points, bands at 14 k-points) to 5.5 min (144 k-points, bands at 21 k-points) on 16 vCPUs (Intel Xeon), summing to 10 min.", "r²SCAN+SOC single point with band energies (24 atoms, 18 k-points, bands at 14 k-points): 2.6 min on 16 vCPUs (Intel Xeon).", "Together these used 5.8 vCPU-hours."]}}